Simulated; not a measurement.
{"formula": "Mg4MnO5", "space_group": "C2/m", "property": "electric field gradients and quadrupole couplings", "method": {"name": "r²SCAN+U (U = 1.7 eV on Mn)", "program": "dft", "known_error": "In our tests on 74 crystals, none a known magnet or with a U, 83 quadrupole couplings lay typically 10% from the measured ones, but small ones can be far off, and in four salts with nearly degenerate d orbitals Fe's Mössbauer splittings were mostly 1.6 to 3 times too large."}, "notes": ["The gradients are for atoms at rest. Vzz is the tensor's principal value of largest size. A coupling is the size of eQVzz/h, for the isotope's tabulated quadrupole moment Q (Stone, IAEA, INDC(NDS)-0833, 2021). A site's number counts its element's sites in the structure's order.", "The gradients are those of the magnetic state, whose order, uneven filling of the orbitals or slight distortion can give a site a gradient or an asymmetry that the structure's symmetry forbids. Where it makes a site's atoms differ, the largest is given. An NQR line leaves out the hyperfine field of that order, which would split it.", "The remaining notes are on the crystal's structure and ground state.", "In our tests on oxides of divalent Mn or Ni, the gap in r²SCAN with a U was mostly too narrow, by up to 1.8 eV.", "r²SCAN+U can choose the wrong magnetic order, or give one to a crystal that really has none."], "caution": "Some of these results are doubtful; see the notes after them.", "structure": {"cell": {"a": 10.002, "b": 3.003, "c": 7.392, "beta": 119.58}, "sites": [["Mg", "4i", 0.2003, 0, 0.7976], ["Mg", "4i", 0.401, 0, 0.5989], ["Mn", "2a", 0, 0, 0], ["O", "2c", 0, 0, 0.5], ["O", "4i", 0.2032, 0, 0.3067], ["O", "4i", 0.395, 0, 0.1066]], "relaxed_in": "r²SCAN+U (U = 1.7 eV on Mn)", "starting_structure": "a calculated one from the Alexandria database"}, "values": {"sites": {"Mg1": {"Vzz_1e21_V_per_m2": 0.39, "asymmetry": 0.37, "isotope": "25Mg", "quadrupole_coupling_size_MHz": 1.86, "highest_NQR_line_MHz": 0.542}, "Mg2": {"Vzz_1e21_V_per_m2": -0.23, "asymmetry": 0.35, "isotope": "25Mg", "quadrupole_coupling_size_MHz": 1.12, "highest_NQR_line_MHz": 0.328}, "Mn": {"Vzz_1e21_V_per_m2": 1.2, "asymmetry": 0.31, "Vzz_axis": "along b", "isotope": "55Mn", "quadrupole_coupling_size_MHz": 9.59, "highest_NQR_line_MHz": 2.82}, "O1": {"Vzz_1e21_V_per_m2": -0.149, "asymmetry": 0.91, "isotope": "17O", "quadrupole_coupling_size_MHz": 0.092, "highest_NQR_line_MHz": 0.025}, "O2": {"Vzz_1e21_V_per_m2": 0.61, "asymmetry": 0.7, "isotope": "17O", "quadrupole_coupling_size_MHz": 0.377, "highest_NQR_line_MHz": 0.105}, "O3": {"Vzz_1e21_V_per_m2": 0.66, "asymmetry": 0.48, "isotope": "17O", "quadrupole_coupling_size_MHz": 0.41, "highest_NQR_line_MHz": 0.118}}}, "ground_state": {"method": "r²SCAN+U", "program": "dft", "energy_above_hull_meV_per_atom": 16, "magnetic_order": "antiferromagnetic"}, "notes_on_the_results": {"notes": ["By Löwdin's projections, Mn's d orbitals hold 5.30 electrons, and dxy + dx²−y² − (dxz + dyz)/2 − dz² is +0.01, with z along the axis of Vzz. These counts move charge from anions to cations, so they compare only between sites with like neighbours, and to about 0.03 electron. A positive imbalance makes Vzz more positive, but uneven p orbitals, which aren't counted, often outweigh it.", "Where the asymmetry is near 1, Vzz's sign and axis say little."]}, "run_times": {"this_property": ["r²SCAN+U single point with electric field gradients (20 atoms, 210 k-points, spin-polarised): 37 s on 16 vCPUs (AMD EPYC).", "r²SCAN+U single point (20 atoms, 210 k-points, spin-polarised): 46 s on 16 vCPUs (AMD EPYC).", "Together these used 22 vCPU-minutes."]}}